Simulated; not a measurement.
{"formula": "W2O3(PO4)2", "space_group": "Pnma", "property": "point defect", "of": {"defect": "interstitial H"}, "method": {"name": "r²SCAN supercell at one k-point, searched from several starting structures in PBEsol, corrected for its size, and set against HSE06's band edges", "program": "VASP 6.6.1, with our DFT code for the band edges and the permittivity, and pydefect 0.10.1 for the correction", "known_error": "This sort of defect wasn't checked systematically, but donors' levels deeper than 0.1 eV were 0.4 eV from measured ones on average, and anion vacancies' 0.6 eV; formation energies were 0.5 eV off for Schottky and Frenkel pairs, nearly all in halides, and a like calculation of neutral oxygen vacancies was 0.8 eV off."}, "notes": ["Charges from +1 to −1 were calculated, in a supercell of 120 atoms whose images lie 10.2 Å apart. There, at one mean-value k-point, away from Γ, VASP relaxed eleven defect structures with PBEsol, and then, with r²SCAN, the best at each charge that the defect held. A relaxation stops, often at its first step in the second functional, once it is predicted to gain under 4 meV more in the first or 8 meV in the second, and that gain is counted. One that runs out of steps may have up to 50 meV left. The size correction (after Kumagai and Oba) uses a static permittivity of 11.0 to 12.2 by axis.", "Only its likeliest places were calculated, so a lower one may have been missed. Only the nearest neighbours are listed, so longer bonds may be left out. In such a compound of W, HSE06's gap may be too wide as well as too narrow, and the levels' depths err with it. The edges' error also passes into the formation energies of charged states, and of those with a shallow or localised carrier.", "The remaining notes are on the crystal's structure and ground state.", "The gap in r²SCAN is typically 20 to 30% too narrow, by our tests."], "structure": {"cell": {"a": 15.841, "b": 6.256, "c": 8.019}, "sites": [["W", "4c", 0.0606, 0.25, 0.2356], ["W", "4c", 0.1975, 0.25, 0.597], ["P", "4c", 0.2449, 0.25, 0.003], ["P", "4c", 0.4153, 0.25, 0.5915], ["O", "4c", 0.1043, 0.25, 0.6985], ["O", "4c", 0.1525, 0.25, 0.0399], ["O", "4c", 0.157, 0.25, 0.376], ["O", "4c", 0.2617, 0.25, 0.8148], ["O", "4c", 0.3278, 0.25, 0.5176], ["O", "4c", 0.4813, 0.25, 0.453], ["O", "4c", 0.4881, 0.25, 0.1097], ["O", "8d", 0.0683, 0.5556, 0.206], ["O", "8d", 0.2095, 0.556, 0.5818]], "relaxed_in": "r²SCAN", "starting_structure": "a calculated one from the Materials Project"}, "values": {"host_band_gap_eV": 3.96, "stable_charges": [1, 0], "further_charges_may_be_stable": true, "transition_levels": [{"charges": "+1/0", "above_valence_band_eV": 3.08, "below_conduction_band_eV": 0.88, "kind": "electron localised at the defect"}], "formation_energy_with_fermi_level_at_valence_band_top_eV": {"+1": -2.82, "0": 0.26}, "formation_energy_with_fermi_level_in_mid_gap_eV": -0.84, "growth_for_these_energies": {"favours_the_defect": "most", "chemical_potentials_from_elements_at_0_K_eV": {"H": -0.71}, "in_equilibrium_with": ["H₂ gas at 1000 K and 1 bar"]}, "unpaired_electrons": {"+1": 0, "0": 1}, "capture_of_a_carrier": {"charge_before": 0, "captures": "hole", "zero_phonon_line_eV": 3.08, "relaxation_energy_eV": 0.64, "mean_phonon_energy_meV": 111, "huang_rhys_factor": 5.8, "classical_barrier_to_nonradiative_capture_eV": 2.33, "emission_peak_if_radiative_eV": 2.44, "emission_width_at_300_K_eV": 0.64}}, "ground_state": {"method": "r²SCAN", "program": "our DFT code", "energy_above_hull_meV_per_atom": 0, "magnetic_order": "none"}, "notes_on_the_results": {"notes": ["Aligned by the mean electrostatic potential, HSE06's valence-band top lies 0.78 eV below r²SCAN's, and its conduction-band bottom 0.39 eV above r²SCAN's, whose gap is 2.79 eV with the supercell's settings. These values leave out spin–orbit coupling, which hardly changes the ground state's gap. Unless it is said below, a deep level stays put while those edges move, so its depth changes by that edge's shift.", "At the level (+1/0) the electron is localised on and around one W (one with 6 O neighbours). Its energy is taken from the orbital that it fills, in the distorted cell with that orbital empty, since r²SCAN would spread it out, and moves with the conduction-band bottom from r²SCAN to HSE06. It isn't known whether the defect can turn negative, since no starting structure put a second electron into the first one's distortion.", "At a charge of +1, it has 1 O at 1.10 Å. At a charge of 0 the defect has the localised electron. 40% of its orbital is on one W, with 36% on another W nearby. The first W's 6 bonds to O, of 1.80 to 2.06 Å, lengthen by between 0.00 and 0.03 Å.", "At a charge of 0 the defect can capture a hole from the valence-band top, which frees 3.08 eV. The atoms then move, by 1.6 amu^½ Å in mass-weighted distance, and give 0.64 eV to phonons, so the emission peaks at 2.44 eV. Of that relaxation, 0.28 eV is the correction for the cell's size, mostly for the ions' polarisation beyond it. The motion and its forces are only those within the cell. By the forces that set off that motion, the phonons' mean energy is 111 meV, and so the Huang–Rhys factor is 5.8. That makes the band 0.63 eV wide at half its height in the cold, and 0.64 eV at 300 K. The two states' parabolas cross 2.3 eV up, which is the classical barrier to capture without light. Any error in HSE06's gap passes into these energies. Stiff modes rule the phonons' mean energy, so the Huang–Rhys factor is a lower bound. The hole is taken from its band's edge, though by this method it first traps itself in this crystal, by 0.81 eV, which would lower the zero-phonon line by as much. In our tests in GaN, this method's emission peaks were 0.15 to 0.9 eV too low.", "By this method an electron also traps itself in the perfect crystal, by 0.49 eV, so no more than the rest of its depth binds it to the defect.", "H₂ is taken as no richer than at 1000 K and 1 bar, and all else is at 0 K. Steam and hydrogen's other gaseous compounds are counted only as solids at 0 K, so in a crystal that hydrogen reduces easily the true formation energy is higher. With the Fermi level less than 2.82 eV above the valence-band top its energy is below zero, so it would form until it had pushed the Fermi level back."]}, "run_times": {"this_property": ["Our DFT code, r²SCAN single point (60 atoms, 12 k-points): 30 s on 4 vCPUs (AMD EPYC).", "Our DFT code, HSE06 single point with band energies (60 atoms, 8 k-points, bands at 2 k-points): 3.2 min on 32 vCPUs (AMD EPYC).", "Our DFT code, r²SCAN single point with band energies (60 atoms, 30 k-points, bands at 4 k-points): 20 s on 16 vCPUs (AMD EPYC).", "Our DFT code, r²SCAN DFPT Γ-point phonons, permittivity and Born charges with their ground state (60 atoms, 12 k-points, further k-points of its own for the field's response): 6.3 min on 16 vCPUs (AMD EPYC).", "pydefect, finite-size charge corrections, 16 runs: 3 to 6 s each on 4 vCPUs (AMD EPYC), summing to 58 s.", "Its runs, timed or not, include those on the perfect crystal, and any on an element, but not those behind its hull of competing phases."]}}